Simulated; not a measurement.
{"formula": "Ag3ReBr8", "space_group": "C222", "property": "orbital make-up of the electronic states", "method": {"name": "r²SCAN+rVV10, with Löwdin's projections of the states", "program": "our DFT code", "known_error": "In our tests on 61 crystals, our DFT code and VASP agreed within 0.05 eV on a centre and 1 point on a share nine times in ten, but another choice of orbitals often changes a share by 10 to 60% of itself, and typically moves a centre by 0.1 eV, or by 0.3 for an early metal's d and 0.7 for a metal's p."}, "notes": ["Our DFT code projects the states on free atoms' orbitals, made orthogonal by Löwdin's method, and our own script averages over energy, so counts and shares are approximate.", "A shell's centre is the mean energy of the middle 80% of its filled states, over all its element's atoms, and its marks are the means around their 10% and 90% points. Its count includes its share of the bonds, so a formally empty shell has one too.", "Energies are from the Fermi level, and states are counted down to −12 eV, or −17 for Br 4p. A shell may have gaps between its marks, so its centre is a mean and needn't be a level. Weight in a distant band can pull a mark far out, and the centre too.", "Densities of states are of both spins, and are converged to about 5%, except beside narrow peaks and in dips. Those at the Fermi level are averaged over about 0.1 eV, so beside a steep edge they take in its tail.", "The rest of the states lies in shells that aren't named, such as most elements' outer s, or in no orbital, as between the atoms. Most metals' empty p shells aren't projected on, so their neighbours' counts and shares take in part of that weight.", "These states are calculated without spin–orbit coupling, which would split Br 4p and Re 5d.", "The remaining notes are on the crystal's structure and ground state.", "Without a U, r²SCAN+rVV10 can turn an insulating oxide or halide with moments into a metal.", "The magnetic orders were compared without spin–orbit coupling, which is strong on Re, and can change which is lowest.", "r²SCAN+rVV10 can give a metal moments that are too large, or that the real one lacks, and can choose the wrong order."], "values": {"filled_shells": {"Ag 4d": {"electrons_per_atom": 9.8, "centre_eV": -2.84, "lower_mark_eV": -4.2, "upper_mark_eV": -1.2}, "Re 5d": {"electrons_per_atom": 5.2, "centre_eV": -3.29, "lower_mark_eV": -5.0, "upper_mark_eV": -0.7}, "Br 4p": {"electrons_per_atom": 5.4, "centre_eV": -2.78, "lower_mark_eV": -4.8, "upper_mark_eV": -0.7}}, "states_at_the_fermi_level_per_eV_per_atom": 0.41, "mean_states_per_eV_per_atom_in_ranges_from_the_fermi_level": {"−1.5 to 0 eV": 0.93, "−0.3 to 0 eV": 0.59, "0 to 0.3 eV": 0.23, "0 to 1.5 eV": 0.22}, "shares_at_the_fermi_level_percent": {"Br 4p": 61, "Ag 4d": 29, "Re 5d": 9, "the rest": 2}, "states_at_the_fermi_level_per_eV_per_atom_of_its_element": {"Ag 4d": 0.47, "Re 5d": 0.43, "Br 4p": 0.37}}, "structure": {"cell": {"a": 7.439, "b": 11.121, "c": 8.101}, "sites": [["Ag", "2a", 0, 0, 0], ["Ag", "4k", 0.25, 0.25, 0.7621], ["Re", "2d", 0, 0, 0.5], ["Br", "4g", 0, 0.2381, 0], ["Br", "4h", 0, 0.2271, 0.5], ["Br", "8l", 0.2417, -0.0048, 0.7159]], "relaxed_in": "r²SCAN+rVV10", "starting_structure": "a calculated one from the Alexandria database"}, "ground_state": {"method": "r²SCAN+rVV10", "program": "our DFT code", "energy_above_hull_meV_per_atom": 19, "magnetic_order": "antiferromagnetic"}, "notes_on_the_results": {"notes": ["Within 1.5 eV of the Fermi level the density of states, per eV and atom and averaged over about 0.1 eV, is highest (1.33) at −0.80 eV. Unaveraged, it is under 0.002, as in a gap or a very light band, from about +0.48 to +1.08 eV.", "The remaining notes are on the crystal's structure and ground state.", "The ground state's Fermi level lies about 0.5 eV below a gap of about 0.6 eV, with 2 holes between them for every 24 atoms."]}, "run_times": {"this_property": ["Our DFT code, r²SCAN+rVV10 single point with density of states (24 atoms, 100 k-points, 432-point k-mesh for the density of states, spin-polarised): 5.7 min on 16 vCPUs (Intel Xeon)."]}}